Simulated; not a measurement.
{"formula": "Ba2BiInSe5", "space_group": "Cmc2_1", "property": "surface energy and band edges", "of": {"face": "(1 0 0)", "termination": "Ba2BiInSe5, with Ba2BiInSe5 at 2.16 Å beneath it as cut"}, "method": {"name": "r²SCAN+rVV10 on a slab, with HSE06 for the band edges that are marked so", "program": "dft", "known_error": "In our tests on ten faces, ionisation energies were on average 0.4 eV off in HSE06 and 0.8 in r²SCAN, and up to 1.1 and 1.7 too low (MgO), and seven faces' affinities 0.3 and 0.4 eV off on average, and up to 0.9 and 1.2; the surface energy is untested."}, "notes": ["The band edges are the crystal's own, and leave out the face's states in the gap.", "The cut breaks 9.5 Ba–Se (3.26 to 3.51 Å), 3.2 Bi–Se (2.90 to 3.05 Å) and 1.6 In–Se (2.63 Å) bonds per nm², for the two new faces together.", "The slab is bare and stoichiometric. A learned potential (PET-OMat) chose its cut and starting positions, from which r²SCAN+rVV10 relaxed it, with its middle held. A reconstruction may have been missed."], "caution": "The crystal's structure or ground state is in some doubt; see the notes after the results.", "structure": {"cell": {"a": 4.325, "b": 19.093, "c": 13.23}, "sites": [["Ba", "4a", 0, 0.1134, 0], ["Ba", "4a", 0, 0.129, 0.3735], ["Bi", "4a", 0, 0.2163, 0.6632], ["In", "4a", 0, 0.442, 0.2438], ["Se", "4a", 0, 0.045, 0.6322], ["Se", "4a", 0, 0.2847, 0.0177], ["Se", "4a", 0, 0.3125, 0.32], ["Se", "4a", 0, 0.3585, 0.6843], ["Se", "4a", 0, 0.4957, 0.914]], "relaxed_in": "r²SCAN+rVV10", "starting_structure": "a measured one from the Crystallography Open Database", "slab": {"atoms": 144, "thickness_A": 17.3, "surface_cell": {"a": 13.23, "b": 19.09, "gamma": 90.0}}}, "values": {"surface_energy_J_per_m2": 0.74, "ionisation_energy_eV": 4.96, "electron_affinity_eV": 3.54, "ionisation_energy_hse06_eV": 5.13, "electron_affinity_hse06_eV": 3.34, "gap_at_face_eV": 1.31, "filled_surface_states_above_valence_top_eV": 0.1, "tensile_surface_stress_averaged_over_directions_N_per_m": 0.0, "outer_atoms_move_out_from_slab_middle_A": {"Ba": -0.18, "Bi": -0.27, "In": -0.34, "Se": {"least": -0.12, "greatest": 0.17}}}, "ground_state": {"method": "r²SCAN+rVV10", "program": "dft", "energy_above_hull_meV_per_atom": 0, "magnetic_order": "none"}, "notes_on_the_results": {"notes": ["The values leave out spin–orbit coupling, which takes the crystal's gap from 1.41 to 1.31 eV, and can move both band edges.", "Another cut of this face gives 0.72 J/m².", "The remaining notes are on the crystal's structure and ground state.", "Spin–orbit coupling narrows the gap in r²SCAN+rVV10 little, if at all. In our tests on such compounds of Pb, Bi or Po, that gap was typically 20 to 30% narrower than HSE06's, which may itself be too wide."]}, "run_times": {"this_property": ["The learned potential PET-OMat, first guess at the structure, which DFT may not use (18 atoms): 8 s on 4 vCPUs (Intel Xeon).", "The learned potential PET-OMat, screening and relaxations of candidate slabs, 4 runs (at most 128 atoms): from 44 s (1 face) to 7.0 min (14 faces) on 16 vCPUs (AMD EPYC), summing to 11 min.", "r²SCAN+rVV10 relaxation in a fixed cell, 2 runs (36 atoms, 8 k-points, cell with vacuum): 1.9 min (8 steps) and 3.3 min (5 steps) on 4 vCPUs.", "r²SCAN+rVV10 single point (36 atoms, 10 k-points, cell with vacuum): 55 s on 16 vCPUs (Intel Xeon).", "r²SCAN+rVV10 single point, 3 runs: from 38 s (18 atoms, 30 k-points) to 2.6 min (18 atoms, 70 k-points) on 4 vCPUs, summing to 4.3 min.", "r²SCAN+rVV10 relaxation in a fixed cell, 7 runs (cell with vacuum): from 46 s (36 atoms, 4 k-points, 7 steps) to 4.7 min (144 atoms, 2 k-points, 8 steps) on 16 vCPUs (AMD EPYC), summing to 16 min.", "r²SCAN+rVV10 single point, 19 runs: from 32 s (90 atoms, 1 k-point, cell with vacuum) to 4.6 min (54 atoms, 52 k-points, cell with vacuum) on 16 vCPUs (AMD EPYC), summing to 36 min.", "r²SCAN+rVV10 single point, 4 runs: from 36 s (36 atoms, 3 k-points, cell with vacuum) to 49 s (18 atoms, 48 k-points) on 4 vCPUs (AMD EPYC), summing to 2.7 min.", "r²SCAN+rVV10 single point with band energies, 4 runs (cell with vacuum): from 2.4 min (54 atoms, 10 k-points, bands at 21 k-points) to 12 min (144 atoms, 4 k-points, bands at 9 k-points) on 16 vCPUs (AMD EPYC), summing to 27 min.", "r²SCAN+rVV10 single point with band energies, 2 runs (18 atoms, bands at 1 k-point): 28 s (20 k-points) and 34 s (40 k-points) on 4 vCPUs (AMD EPYC).", "HSE06 single point with band energies (18 atoms, 24 k-points, bands at 1 k-point): 67 s on 32 vCPUs (AMD EPYC).", "HSE06 single point, 3 runs (cell with vacuum): from 77 s (36 atoms, 3 k-points) to 2.9 min (90 atoms, 1 k-point) on 16 vCPUs (AMD EPYC), summing to 6.6 min.", "Together these used 28 vCPU-hours.", "These runs were for 8 cuts of its faces together."]}}